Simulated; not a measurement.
{"formula": "K2Ge(IO3)6", "space_group": "R-3", "property": "point defect", "of": {"defect": "interstitial K"}, "method": {"name": "r²SCAN supercell at one k-point, searched from several starting structures in PBEsol, corrected for its size, and set against HSE06's band edges", "program": "VASP 6.6.1, with our DFT code for the band edges and the permittivity, and pydefect 0.10.1 for the correction"}, "notes": ["Charges from +1 to −1 were calculated, in a supercell of 54 atoms whose images lie 10.0 Å apart. There, at one mean-value k-point, away from Γ, VASP relaxed six defect structures with PBEsol, and then, with r²SCAN, the best at each charge that the defect held. A relaxation stops, often at its first step in the second functional, once it is predicted to gain under 4 meV more in the first or 8 meV in the second, and that gain is counted. One that runs out of steps may have up to 50 meV left. The size correction (after Kumagai and Oba) uses a static permittivity of 11.4 to 13.1 by axis.", "The band edges are HSE06's, by our DFT code, 4.5 eV apart. Aligned by the mean electrostatic potential, HSE06's valence-band top lies 0.61 eV below r²SCAN's, and its conduction-band bottom 0.28 eV above r²SCAN's, whose gap is 3.64 eV with the supercell's settings. These values leave out spin–orbit coupling, which narrows the ground state's gap by 0.05 eV. Unless it is said below, a deep level stays put while those edges move, so its depth changes by that edge's shift.", "Only its likeliest places were calculated, so a lower one may have been missed. Only the nearest neighbours are listed, so longer bonds may be left out.", "The remaining notes are on the crystal's structure and ground state.", "The gap in r²SCAN is typically 20 to 30% too narrow, by our tests."], "caution": "Some of these results are doubtful; see the notes after them.", "values": {"stable_charges": null, "transition_levels": null}, "structure": {"cell": {"a": 11.167, "c": 11.394}, "sites": [["K", "6c", 0, 0, 0.3244], ["Ge", "3a", 0, 0, 0], ["I", "18f", 0.0208, 0.4104, 0.7742], ["O", "18f", 0.0532, 0.5716, 0.3611], ["O", "18f", 0.0641, 0.5362, 0.1205], ["O", "18f", 0.0794, 0.1556, 0.1013]], "relaxed_in": "r²SCAN", "starting_structure": "a measured one from the Crystallography Open Database"}, "ground_state": {"method": "r²SCAN", "program": "our DFT code", "energy_above_hull_meV_per_atom": 0, "magnetic_order": "none"}, "notes_on_the_results": {"notes": ["The defect's levels aren't settled, since at a charge of −1 the whole cell rearranged. Started from the same rearrangement, the perfect supercell gains nothing that matters in PBEsol, so the rearrangement is the defect's own, and reaches too far for this cell.", "The study goes on without counting those runs of the defect, so none of the numbers below is settled. That leaves no calculated state at a charge of −1, though one there may be stable. It may lie far lower, so any formation energy below may be far too high, and any charge beyond those that were calculated is a guess. As the Fermi level rises through the gap, the defect's charge goes from +1 to 0. (+1/0) lies 3.52 eV above the valence-band top and 1.01 eV below the conduction-band bottom. A missing state could only deepen the donor level.", "At a charge of +1, it has 7 O at 2.48 to 3.00 Å and 1 K at 2.69 Å, and one K atom has moved 1.5 Å away from it. At a charge of 0, with one unpaired electron and 50% of the atoms' spin on one I, it has 7 O at 2.56 to 3.04 Å and 2 K at 2.74 to 2.83 Å, and one K atom has moved 1.3 Å away from it.", "Formation energy, not settled: 3.02 eV with the Fermi level in mid-gap (0.75 eV at the valence-band top and 4.28 eV at the conduction-band bottom), with a chemical potential, counted from the element at 0 K, of −3.94 eV for K, in equilibrium with solid GeO₂ from the Materials Project and solid KIO₃ from the Materials Project. By these energies the crystal can't form from I₂ and O₂ at 1000 K and 1 bar (−1.06 eV for I and −1.10 eV for O), so the growth that needs the least of those gases is taken, whether or not it is the best.", "At a charge of 0 the defect can capture a hole from the valence-band top, which frees 3.52 eV. Its luminescence isn't settled, since its levels aren't, so these numbers are only for information. The atoms then move, by 5.7 amu^½ Å in mass-weighted distance, and give 1.90 eV to phonons, so the emission peaks at 1.62 eV. Of that relaxation, 0.21 eV is the correction for the cell's size, mostly for the ions' polarisation beyond it. The motion and its forces are only those within the cell. By the forces that set off that motion, the phonons' mean energy is 40 meV, and so the Huang–Rhys factor is 48. That makes the band 0.64 eV wide at half its height in the cold, and 0.80 eV at 300 K. The two states' parabolas cross 0.35 eV up, which is the classical barrier to capture without light. Any error in HSE06's gap passes into these energies.", "At a charge of −1 at least one starting structure didn't settle, or rearranged the whole cell, and is left out.", "These further numbers aren't settled. A state at a charge of −1 isn't counted, since the whole cell rearranged. If it is counted, then by r²SCAN's own states, at +1, 0 and −1, (+1/−1) lies 1.33 eV below the conduction-band bottom."], "on_the_method": {"known_error": "This sort of defect wasn't checked systematically, but donors' levels deeper than 0.1 eV were 0.4 eV from measured ones on average, and anion vacancies' 0.6 eV; formation energies were 0.5 eV off for Schottky and Frenkel pairs, nearly all in halides, and a like calculation of neutral oxygen vacancies was 0.8 eV off."}}, "run_times": {"this_property": ["Our DFT code, HSE06 single point with band energies (27 atoms, 3×3×3 k-mesh, bands at 2 k-points): 2.0 min on 16 vCPUs (Intel Xeon).", "Our DFT code, r²SCAN single point with band energies (27 atoms, 54 k-points, bands at 4 k-points): 11 s on 16 vCPUs (Intel Xeon).", "Our DFT code, r²SCAN DFPT Γ-point phonons, permittivity and Born charges with their ground state (27 atoms, 3×3×3 k-mesh, further k-points of its own for the field's response): 81 s on 16 vCPUs (Intel Xeon).", "pydefect, finite-size charge corrections, 9 runs: 1 to 2 s each on 4 vCPUs (AMD EPYC), summing to 12 s.", "Its runs, timed or not, include those on the perfect crystal, and any on an element, but not those behind its hull of competing phases."]}}